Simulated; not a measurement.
{"formula": "LaIrO3", "space_group": "Pnma", "property": "orbital make-up of the electronic states", "method": {"name": "r²SCAN, with Löwdin's projections of the states", "program": "our DFT code", "known_error": "In our tests on 61 crystals, our DFT code and VASP agreed within 0.05 eV on a centre and 1 point on a share nine times in ten, but another choice of orbitals often changes a share by 10 to 60% of itself, and typically moves a centre by 0.1 eV, or by 0.3 for an early metal's d and 0.7 for a metal's p."}, "notes": ["Our DFT code projects the states on free atoms' orbitals, made orthogonal by Löwdin's method, and our own script averages over energy, so counts and shares are approximate.", "A shell's centre is the mean energy of the middle 80% of its filled states, over all its element's atoms, and its marks are the means around their 10% and 90% points. Its count includes its share of the bonds, so a formally empty shell has one too.", "What a shell has below the lowest energy that is counted, as in the 2s bands of N, O and F, is left out, so its count can be short.", "Energies are from the valence-band top, and states are counted down to −12 eV. A shell may have gaps between its marks, so its centre is a mean and needn't be a level. Weight in a distant band can pull a mark far out, and the centre too.", "The shares of the highest filled and the lowest empty state are means over any states that are degenerate with them. Those within 0.3 eV can differ, since a flatter band nearby can outweigh that state.", "The rest of the states lies in shells that aren't named, such as most elements' outer s, or in no orbital, as between the atoms. Most metals' empty p shells aren't projected on, so their neighbours' counts and shares take in part of that weight.", "The d shell of La is wide enough to take in part of the neighbours' states, so its weight in the filled states can be too high.", "The f shell of La is empty in the free atom, so its count is mixed in from other states, and its weight in the filled states depends much on the projection.", "These states are calculated without spin–orbit coupling, which would split Ir 5d.", "The remaining notes are on the crystal's structure and ground state.", "In our tests on compounds of Rh, Ir, Pd, Pt or Au with oxygen or a halogen, the gap in r²SCAN was typically 30 to 50% narrower than HSE06's, which may itself be too wide."], "structure": {"cell": {"a": 5.897, "b": 7.928, "c": 5.446}, "sites": [["La", "4c", 0.0715, 0.25, 0.4775], ["Ir", "4a", 0, 0, 0], ["O", "4c", 0.4703, 0.25, 0.6044], ["O", "8d", 0.1978, 0.5509, 0.6866]], "relaxed_in": "r²SCAN", "starting_structure": "a calculated one from the Alexandria database"}, "values": {"filled_shells": {"La 5d": {"electrons_per_atom": 1.1, "centre_eV": -5.09, "lower_mark_eV": -7.1, "upper_mark_eV": -2.0}, "La 4f": {"electrons_per_atom": 0.3, "centre_eV": -3.49, "lower_mark_eV": -6.1, "upper_mark_eV": -0.8}, "Ir 5d": {"electrons_per_atom": 7.1, "centre_eV": -3.03, "lower_mark_eV": -6.9, "upper_mark_eV": -0.6}, "O 2p": {"electrons_per_atom": 4.8, "centre_eV": -4.78, "lower_mark_eV": -7.1, "upper_mark_eV": -2.0}}, "shares_within_0.3_eV_of_the_valence_band_top_percent": {"Ir 5d": 62, "O 2p": 31, "La 5d": 3, "La 4f": 2, "the rest": 2}, "shares_within_0.3_eV_of_the_conduction_band_bottom_percent": {"Ir 5d": 66, "O 2p": 20, "La 5d": 3, "La 4f": 1, "the rest": 10}, "shares_of_the_highest_filled_state_percent": {"Ir 5d": 61, "O 2p": 33, "La 4f": 2, "La 5d": 2, "the rest": 2}, "shares_of_the_lowest_empty_state_percent": {"Ir 5d": 67, "O 2p": 18, "La 5d": 3, "La 4f": 1, "the rest": 10}}, "ground_state": {"method": "r²SCAN", "program": "our DFT code", "energy_above_hull_meV_per_atom": 75, "magnetic_order": "none"}, "run_times": {"this_property": ["Our DFT code, r²SCAN single point with density of states (20 atoms, 100 k-points, 700-point k-mesh for the density of states): 26 s on 16 vCPUs (AMD EPYC)."]}}